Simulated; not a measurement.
{"formula": "Y5ScN6", "space_group": "C2/m", "property": "point defect", "of": {"defect": "N vacancy", "site": ["N", "8j", 0.2443, 0.3375, 0.7455]}, "method": {"name": "r²SCAN supercell at one k-point, searched from several starting structures in PBEsol, corrected for its size, and set against HSE06's band edges", "program": "VASP 6.6.1, with our DFT code for the band edges and the permittivity, and pydefect 0.10.1 for the correction", "known_error": "Seven anion vacancies' levels were 0.6 eV from measured ones on average; formation energies were 0.5 eV off for Schottky and Frenkel pairs, nearly all in halides, and a like calculation of neutral oxygen vacancies was 0.8 eV off."}, "notes": ["N₂ is taken as no richer than at 1000 K and 1 bar, and all else is at 0 K."], "caution": "Some of these results are doubtful; see the notes after them.", "structure": {"cell": {"a": 5.923, "b": 10.26, "c": 5.92, "beta": 109.47}, "sites": [["Y", "2a", 0, 0, 0], ["Y", "4g", 0, 0.335, 0], ["Y", "4h", 0, 0.1669, 0.5], ["Sc", "2d", 0, 0.5, 0.5], ["N", "4i", 0.2568, 0, 0.7452], ["N", "8j", 0.2443, 0.3375, 0.7455]], "relaxed_in": "r²SCAN", "starting_structure": "a calculated one from the Alexandria database"}, "values": {"host_band_gap_eV": 1.07, "stable_charges": [3, 2, 1], "further_charges_may_be_stable": true, "transition_levels": [{"charges": "+3/+2", "above_valence_band_eV": 0.39, "below_conduction_band_eV": 0.68}, {"charges": "+2/+1", "above_valence_band_eV": null, "below_conduction_band_eV": null}], "formation_energy_with_fermi_level_at_valence_band_top_eV": {"+3": -3.53, "+2": -3.14, "+1": null}, "formation_energy_with_fermi_level_in_mid_gap_eV": -2.08, "growth_for_these_energies": {"favours_the_defect": "most", "chemical_potentials_from_elements_at_0_K_eV": {"N": -3.92}, "in_equilibrium_with": ["the phases into which the crystal would decompose, in its place", "elemental Y", "solid YN from the Materials Project"]}, "opposite_growth": {"chemical_potentials_from_elements_at_0_K_eV": {"N": -1.03}, "in_equilibrium_with": ["the phases into which the crystal would decompose, in its place", "N₂ gas at 1000 K and 1 bar"], "adds_to_formation_energy_eV": 2.89}, "unpaired_electrons": {"+3": 0, "+2": 1}, "capture_of_a_carrier": {"charge_before": 3, "captures": "electron", "zero_phonon_line_eV": 0.68, "relaxation_energy_eV": 0.5, "mean_phonon_energy_meV": 51, "huang_rhys_factor": 9.9, "classical_barrier_to_nonradiative_capture_eV": 0.01, "emission_peak_if_radiative_eV": null, "emission_width_at_300_K_eV": null}}, "ground_state": {"method": "r²SCAN", "program": "our DFT code", "energy_above_hull_meV_per_atom": 35, "magnetic_order": "none"}, "notes_on_the_results": {"notes": ["Its formation energy is below zero at every Fermi level, so either the crystal takes up this defect in bulk, or a competing phase that would limit it isn't listed.", "Charges from +3 to +1 were calculated, in a supercell of 60 atoms whose images lie 9.7 Å apart. There, at one mean-value k-point, away from Γ, VASP relaxed six defect structures with PBEsol, and then, with r²SCAN, the best at each charge that the defect held. A relaxation stops, often at its first step in the second functional, once it is predicted to gain under 4 meV more in the first or 8 meV in the second, and that gain is counted. One that runs out of steps may have up to 50 meV left. The size correction (after Kumagai and Oba) uses a static permittivity of 94 to 135 by axis. Of two sites it is on the one that is lowest at a charge of +3, by 0.11 eV in PBEsol. Its other charges were started only there, and on another site its levels may differ.", "Aligned by the mean electrostatic potential, HSE06's valence-band top lies 0.47 eV below r²SCAN's, and its conduction-band bottom 0.05 eV above r²SCAN's, whose gap is 0.55 eV with the supercell's settings. Unless it is said below, a deep level stays put while those edges move, so its depth changes by that edge's shift.", "The level (+2/+1) isn't given: a further electron may well be held like the one before it, but this method can't show how deeply. It isn't known whether the defect can turn negative.", "At a charge of +3, its nearest Sc (at first 2.36 Å away) moves about 0.25 Å outwards, and its 5 nearest Y (at first 2.41 to 2.49 Å away) move about 0.2 Å outwards. At a charge of +2, with one unpaired electron and 76% of the atoms' spin on five Y and one Sc, its nearest Sc (at first 2.36 Å away) moves about 0.2 Å outwards, and its 5 nearest Y (at first 2.41 to 2.49 Å away) move about 0.1 Å outwards.", "These energies put the crystal 35 meV per atom above its competing phases of other formulas, so it is taken as level with them, which narrows the chemical potentials' range or fixes them.", "At a charge of +3 the defect can capture an electron from the conduction-band bottom, which frees 0.68 eV. The atoms then move, by 1.4 amu^½ Å in mass-weighted distance, and give 0.50 eV to phonons, so the emission peaks at 0.17 eV. Of that relaxation, 0.25 eV is the correction for the cell's size, mostly for the ions' polarisation beyond it. The motion and its forces are only those within the cell. By the forces that set off that motion, the phonons' mean energy is 51 meV, and so the Huang–Rhys factor is 9.9. That makes the band 0.38 eV wide at half its height in the cold, and 0.43 eV at 300 K. The two states' parabolas cross 0.01 eV up, which is the classical barrier to capture without light. Any error in HSE06's gap passes into these energies. Stiff modes rule the phonons' mean energy, so the Huang–Rhys factor is a lower bound. By these energies so much of what the capture frees goes to phonons that it would hardly give light, so its peak and width are only for information. In our tests in GaN, this method's emission peaks were 0.15 to 0.9 eV too low.", "These further numbers aren't settled. By r²SCAN's own states, at +3, +2 and +1, (+2/+1) lies 0.33 eV inside the conduction band.", "Whether a charge more negative than +1 is stable isn't known, since that turns on an energy that this method can't give.", "These numbers aren't settled, and are only for information. With the Fermi level at the valence-band top, the formation energy came out at −2.08 eV or less at a charge of +1 and −1.01 eV or less at 0. A bound isn't a run's energy, but that of the next charge with a weakly bound carrier added.", "The level (+3/+2) lies inside r²SCAN's own valence band, and would leave the gap if it moved with that edge to HSE06's.", "The remaining notes are on the crystal's structure and ground state.", "At its size, the gap in r²SCAN is typically 20 to 40% too narrow, by our tests, and can be under half the real one."]}, "run_times": {"this_property": ["Our DFT code, r²SCAN single point (12 atoms, 4×4×4 k-mesh): 7 s on 4 vCPUs (AMD EPYC).", "Our DFT code, HSE06 single point with band energies (12 atoms, 100 k-points, bands at 5 k-points): 63 s on 16 vCPUs (AMD EPYC).", "Our DFT code, r²SCAN single point with band energies (12 atoms, 5×5×5 k-mesh, bands at 4 k-points): 13 s on 4 vCPUs (AMD EPYC).", "Our DFT code, r²SCAN DFPT Γ-point phonons, permittivity and Born charges with their ground state (12 atoms, 135 k-points, 525-point k-mesh for the density and further k-points of its own for the field's response): 1.7 min on 16 vCPUs (AMD EPYC).", "pydefect, finite-size charge corrections, 11 runs: 2 to 3 s each on 4 vCPUs, summing to 27 s.", "Its runs, timed or not, include those on the perfect crystal, and any on an element, but not those behind its hull of competing phases."]}}